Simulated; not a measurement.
{"fragment": "C2", "formula": "C2", "face": "Al₃Sc(111)", "about": "Part of a network of reactions for the thermal atomic layer deposition of Al3Sc on itself. The slab was cut from the crystal at rev-vdW-DF2's lattice (a = 4.094 Å), and is 7.3 Å thick, with its lowest 50% of atoms held and Al and Sc outermost. In rev-vdW-DF2 it had the lowest surface energy of 9 endings of 5 low-index faces that aren't polar, each in its smallest cell, at chemical potentials midway between those of the film's equilibria with its two neighbouring solids. In rev-vdW-DF2's tests of this slab with Cl, CO and an adatom, a finer k-mesh than the energies' moved an energy of adsorption by up to 0.03 eV (2.3%), a wider cell (where the site was the same) by 0.04 eV (2.8%), and more held layers by 0.11 eV (7.6%), where the percentages are of those energies' mean size.", "method": "Plane-wave PAW DFT. rev-vdW-DF2 made the structures and vibrations, from starts that learned potentials proposed, and r²SCAN+rVV10, optB88-vdW and RPBE are single points on those structures. optB88-vdW is close kin to rev-vdW-DF2, so their agreement shows little, and RPBE has no dispersion, so it binds large fragments too weakly. A star marks what is adsorbed. Each fragment is alone in its cell on a clean face, where a film that grows is crowded and rough. Energies are electronic, with no zero-point energy unless they say so. The slab is Al48Sc16, with its lowest 32 atoms held, in a cell of 1.16 nm² by 20 Å, with a dipole correction. Its k-mesh is 2×2 shifted for structures and 3×3 shifted for energies, which are extrapolated from a Gaussian smearing of 0.2 eV. Each energy had a search for lower electronic states. rev-vdW-DF2's also tested for a magnet, and the other methods have spin only where it found one. Free molecules and solids were relaxed in rev-vdW-DF2 too, in cells and meshes of their own, and each method has one cutoff for them and the slab. Atoms count as bonded within 1.22 times the sum of their covalent radii plus 0.1 Å, and hollows of different stacking aren't told apart. Wavenumbers are with the slab held still, so by the reduced mass the stretch of a bond to one of its atoms is too low, by up to about half where that atom is much the lighter.", "search": "The learned potential PET-MAD relaxed 40 starts, which were made by docking it at random sites. It then tried 16 changes to the lowest. Another learned potential relaxed 48 more starts. DFT relaxed 2 of the proposed structures.", "known_errors": ["Against 9 binding energies of H, O and small molecules on Ru, Rh and Ir, derived from measurements, the mean absolute error was 0.33 eV (29% of the mean size) in rev-vdW-DF2, 0.49 (43%) in r²SCAN+rVV10, 0.33 (29%) in optB88-vdW and 0.29 (25%) in RPBE. In rev-vdW-DF2, all of them were too strong. RPBE's error is mostly that of NH₃ and two alkanes, which it binds too weakly or not at all. In rev-vdW-DF2, 7 differences between them of over 0.2 eV (0.61 on average) were 25% off, and 100% had the right sign. So rev-vdW-DF2 missed our pass mark (0.2 eV and 25%, with differences under 50% off and 85% right in sign). Trends between faces are barely tested. No measured case had a halogen, a precursor or a large ligand, or was on Mo or a compound.", "No measured case had B, Si, P, a bare cluster or a C–C scission, and the error in an energy of formation grows with each atom.", "A random 75 early fragments were searched again, about three times as hard and from another seed. In rev-vdW-DF2 that found a state over 0.1 eV lower (3% of a mean formation energy) in 6 of them, by at most 0.8 eV. The larger ones among them had had about 50 to 65 starts on PET-MAD, where later ones have 112."], "formation_energy_eV": {"reaction": "2 CH4(g) → C2* + 4 H2(g)", "rev-vdW-DF2": 3.18, "r²SCAN+rVV10": 3.46, "optB88-vdW": 3.03, "RPBE": 3.94, "range": "0.91 eV, 27% of their mean size (0.43 eV without RPBE)", "signs": "agree"}, "formation_energy_per_atom_eV": {"rev-vdW-DF2": 1.59, "r²SCAN+rVV10": 1.73, "optB88-vdW": 1.52, "RPBE": 1.97}, "in_rev-vdW-DF2": {"bonded": "C to 2 Al and 2 Sc (×2)", "bonds_to_the_slab_Å": {"C1–Al(s)": [2.02, 2.02], "C1–Sc(s)": [2.23, 2.71], "C2–Al(s)": [2.02, 2.02], "C2–Sc(s)": [2.23, 2.71]}, "own_bonds_Å": {"C1–C2": 1.37}, "bader_charge_e": -2.9, "bader_charges_e": {"C1": -1.45, "C2": -1.45}, "work_function_eV": {"clean": 4.43, "with_it": 4.37}, "d_band_centre_of_the_bonded_atoms_when_clean_eV": 1.94, "largest_move_of_a_slab_atom_Å": 0.87, "wavenumbers_cm-1": "218 352 410 557 636 1235", "poses_and_their_eV_above_it_on_the_structures_mesh": [["C to 2 Al and 2 Sc (×2)", 0.0], ["C to 2 Al and 2 Sc (×2)", 0.05]], "structure_Å": "C1 0.00 0.00 0.29; C2 -1.37 0.00 0.29; Sc(s) -0.69 0.64 -2.25; Sc(s) 2.01 -0.87 -0.15; Al(s) -0.68 -1.80 -0.32; Al(s) 0.87 1.81 0.08; Sc(s) -3.38 -0.87 -0.16; Al(s) -2.25 1.81 0.09"}, "notes_on_the_results": {"doubts": ["It moves an atom of the slab by 0.87 Å, so it doesn't simply lie on the face as that was cut."]}, "run_times": ["a search for a fragment's poses with the learned potential PET-MAD (66 atoms): 101 s on 16 vCPUs (Intel Xeon).", "relaxations with a learned potential, and not DFT (66 atoms): 5 s on one shared H100.", "rev-vdW-DF2 relaxation of a slab, 3 runs (64 to 66 atoms): 17 to 69 s each on 16 vCPUs (AMD EPYC).", "rev-vdW-DF2 single point on a slab, with a search for lower electronic states, 3 runs (64 to 66 atoms): 16 to 190 s each on 16 vCPUs (AMD EPYC).", "r²SCAN+rVV10 single point on a slab, with a search for lower electronic states, 2 runs (64 to 66 atoms): 67 to 102 s each on 16 vCPUs (AMD EPYC).", "optB88-vdW single point on a slab, with a search for lower electronic states, 2 runs (64 to 66 atoms): 30 to 37 s each on 16 vCPUs (AMD EPYC).", "RPBE single point on a slab, with a search for lower electronic states, 2 runs (64 to 66 atoms): 22 to 23 s each on 16 vCPUs (AMD EPYC).", "rev-vdW-DF2 force constants of an adsorbate by finite differences in the DFT code (66 atoms): 162 s on 16 vCPUs (AMD EPYC)."]}